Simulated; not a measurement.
{"formula": "WTe3O12", "space_group": "P-1", "property": "Bader charges", "method": {"name": "r²SCAN, with Bader's analysis of the density", "program": "our DFT code", "known_error": "In our tests on over 100 crystals, our DFT code's and VASP's mean charges of an element differed by 0.01 e in the median, and by about 0.3 e at most, in perchlorates, where our DFT code's match a calculation with all the electrons."}, "notes": ["Sites are numbered by element in the order of the structure's list, and are given only where an element's atoms differ by 0.05 e or more.", "A Bader charge is not an oxidation state: in a salt it's usually smaller, and in an alloy it also counts how the atoms share the space.", "Our own script averages the atoms' charges, and gives any maximum of the density on a bond between two like atoms of a non-metal or metalloid to those atoms.", "The values leave out spin–orbit coupling.", "The remaining notes are on the crystal's structure and ground state.", "The gap in r²SCAN is typically 20 to 30% too narrow, by our tests."], "values": {"mean_charges_e": {"W": 3.25, "Te": 3.58, "O": -1.17}, "charges_of_unlike_sites_e": {"Te1": 3.58, "Te2": 3.61, "Te3": 3.56, "O1": -1.14, "O2": -1.19, "O3": -1.14, "O4": -1.14, "O5": -1.19, "O6": -1.19}, "mean_basin_volumes_Å3": {"W": 8.5, "Te": 8.2, "O": 13.0}}, "structure": {"cell": {"a": 4.995, "b": 5.232, "c": 7.232, "alpha": 86.32, "beta": 89.95, "gamma": 89.98}, "sites": [["W", "1a", 0, 0, 0], ["Te", "1b", 0, 0, 0.5], ["Te", "1e", 0.5, 0.5, 0], ["Te", "1h", 0.5, 0.5, 0.5], ["O", "2i", 0.1151, 1.0016, 0.7497], ["O", "2i", 0.1857, 0.3141, 0.4337], ["O", "2i", 0.1926, 0.6922, 0.0577], ["O", "2i", 0.3081, 0.1913, 0.0557], ["O", "2i", 0.3147, 0.8138, 0.434], ["O", "2i", 0.3696, 0.5009, 0.7496]], "relaxed_in": "r²SCAN", "starting_structure": "a calculated one from the Materials Project"}, "ground_state": {"method": "r²SCAN", "program": "our DFT code", "energy_above_hull_meV_per_atom": 12, "magnetic_order": "none"}, "run_times": {"this_property": ["Our DFT code, r²SCAN single point with Bader charges (16 atoms, 200 k-points): 11 s on 16 vCPUs (AMD EPYC)."]}}